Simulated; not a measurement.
{"material": "Pm-3m ThTe(100) on Cmc2₁ WP₂(111)", "family": "joints between two conductors", "design": {"substrate": "WP2", "film": "ThTe", "fit": 1}, "method": "One abrupt interface between two stoichiometric slabs in vacuum, at 0 K, with the film strained to the substrate. Indices are on the axes of each space group's standard setting. Each crystal was relaxed beforehand in r²SCAN+rVV10 in VASP. The learned potential PET-MAD ranked its faces and endings, and with D3 chose the arrangement, and but for magnetic metals and some other magnets set the film's thinning and inner displacements and each slab's far face, which DFT holds as they are. r²SCAN+rVV10 in our DFT code (PAW, 480 eV, dipole correction) relaxed up to 6 Å on each side of the interface, and the same atoms of each slab alone, for up to three pairs of endings. The values are those of the pair with the highest work of separation less the cost of its two cuts, which is the potential's less what the bare slabs gain in DFT.", "check_against_measurements": {"summary": "The works were compared with published values for 30 pairs. The 6 pairs of solid elements, whose values rest on estimated surface energies, were 0.27 J/m² off (root mean square), but the 24 of a metal on a carbide, nitride or boride, mostly measured as liquid drops and then raised by 28% (the median by which the solid metals' calculated surface energies exceed their liquids' measured surface tensions), were 1.3 J/m² too high on average, and their differences hardly beat predicting none (1.15 against 1.26 J/m²). The work functions of 41 faces, nearly all of elements, were 0.31 eV off, and 0.11 eV too low on average. Works between other compounds, and the distance, are unchecked. About a fifth of the library was added after this comparison: most of its magnets, ordered alloys and semimetals, every crystal of over 24 atoms, and those with Pr, Nd or a noble gas.", "properties": {"work of separation": {"bar": "missed, with an error in a change of 1.18 J/m², against a bar of 0.45 and 1.44 for predicting no change", "least_change_taken_as_resolved": "1.45 J/m²"}, "contact potential": {"bar": "missed, with an error in a change of 0.41 eV, against a bar of 0.30 and 0.82 for predicting no change", "least_change_taken_as_resolved": "0.45 eV"}}}, "warnings": ["Nothing tests how far the two crystals would react in time, or whether this interface could be grown. Other faces, endings or oxygen contents can give very different values."], "caution": "Some of these results are doubtful; see the notes after them.", "substrate": {"formula": "WP2", "space_group": "Cmc2_1", "lattice_lengths_A": [3.172, 11.144, 4.972], "face": "(111)", "cells_in_the_ending": 1, "outer_planes_before_relaxing": "P, W at 0.4 Å, WP₂ at 1.1 Å, P at 1.4 Å", "on_the_relaxed_bare_face": "each element's outermost atom lies at a depth of 0.0 Å for P and 0.7 Å for W", "bare_work_function_eV": 4.64}, "film": {"formula": "ThTe", "space_group": "Pm-3m", "lattice_lengths_A": [3.852, 3.852, 3.852], "face": "(100)", "cells_in_the_ending": 1, "outer_planes_before_relaxing": "Th, Te at 1.9 Å", "on_the_relaxed_bare_face": "each element's outermost atom lies at a depth of 0.0 Å for Th and 1.8 Å for Te", "note": "The lattice lengths are the unstrained crystal's, and the bare levels the strained film's.", "bare_work_function_eV": 3.98}, "fit": "9 cells of ThTe(100) on 4 of WP₂(111), with [010] along [1-10], in 135.2 Å² and 174 atoms; the film is strained by +1.5% and −0.3% in the plane and −0.3% along its normal", "values": {"work_of_separation_J_per_m2": 3.68, "shortest_distance_across_A": 2.65, "contact_potential_eV": -0.66}, "standard_errors": {}, "definitions": {"work_of_separation_J_per_m2": "The energy to part the interface into two relaxed slabs, with the film still strained.", "shortest_distance_across_A": "The shortest distance between an atom of the substrate and one of the film.", "contact_potential_eV": "The film's work function less the substrate's, on the bare faces that join."}, "search": ["the learned potential PET-MAD, with D3's dispersion, relaxed 32 placings of 2 pairs of endings, and has a work of separation of 3.64 J/m² for this one", "WP₂ ends, before relaxing and in one cell of its face, in P, W at 0.4 Å, WP₂ at 1.1 Å, P at 1.4 Å", "ThTe ends, before relaxing and in one cell of its face, in Th, Te at 1.9 Å"], "other_endings": [], "bonding": "shortest distance across 2.65 Å (Th–P, the film's atom first); contacts within 1.17 times their covalent radii and 0.7 Å of both atoms' shortest: Th–P 18.5 per nm² at 2.65–3.45 Å, Th–W 7.4 per nm² at 2.82–3.38 Å", "structure": {"cell_A": [[-11.587, 0.0, 0.0], [4.057, -11.667, 0.0], [0.0, 0.0, 38.4]], "symbols": "P W P P W P P W P P W P P W P P W P P W P P W P P W P P W P P W P P W P P W P P W P P W P P W P P W P P W P P W P P W P P W P P W P P W P P W P P W P P W P P W P P W P P W P P W P P W P P W P P W P P W P P W P P W P P W P P W P P W P P W P Te Th Te Th Te Th Te Th Te Th Te Th Te Th Te Th Te Th Te Th Te Th Te Th Te Th Te Th Te Th Te Th Te Th Te Th Te Th Te Th Te Th Te Th Te Th Te Th Te Th Te Th Te Th", "substrate_atoms": 120, "positions_from_the_learned_potential_A": [[-5.15, -2.24, 7.69], [-3.65, -0.36, 8.06], [-0.73, -4.97, 7.89], [-3.68, -3.84, 7.98], [-1.52, -2.8, 8.71], [-1.37, -0.36, 8.88], [-4.33, -0.65, 10.25], [-3.57, -4.6, 10.43], [-5.78, -3.44, 10.45], [-2.91, -2.22, 10.68], [-0.73, -1.2, 11.25], [-1.41, -4.58, 11.61], [-4.32, -4.94, 12.79], [-2.74, -3.04, 13.02], [-4.94, -1.87, 13.04], [-2.05, -0.66, 13.27], [-6.53, -5.46, 13.84], [-0.56, -3.02, 14.19], [-3.48, -3.36, 15.39], [-1.88, -1.46, 15.58], [-4.08, -0.26, 15.6], [-2.09, -4.94, 15.87], [-5.68, -3.87, 16.47], [-5.51, -1.43, 16.71], [-2.64, -1.79, 17.94], [-1.85, -5.72, 18.2], [-4.09, -4.6, 18.47], [-1.18, -3.39, 18.25], [-4.85, -2.27, 18.85], [-5.63, -5.86, 19.53], [-0.23, -8.08, 7.69], [1.28, -6.19, 8.06], [-7.39, -10.8, 7.89], [1.25, -9.67, 7.98], [-8.19, -8.63, 8.71], [-8.03, -6.2, 8.88], [0.6, -6.48, 10.25], [1.36, -10.43, 10.43], [-0.86, -9.27, 10.45], [2.01, -8.06, 10.68], [-7.39, -7.03, 11.25], [3.52, -10.42, 11.61], [0.6, -10.78, 12.79], [2.19, -8.87, 13.02], [-0.02, -7.7, 13.04], [-8.71, -6.49, 13.27], [-1.6, -11.29, 13.84], [-7.21, -8.85, 14.22], [1.44, -9.17, 15.35], [-8.53, -7.29, 15.62], [0.86, -6.11, 15.6], [2.85, -10.73, 15.83], [-0.75, -9.7, 16.43], [-0.54, -7.26, 16.75], [2.36, -7.64, 17.93], [3.03, -11.58, 18.1], [0.89, -10.37, 18.16], [-7.84, -9.35, 18.77], [0.17, -8.1, 18.86], [-4.56, -0.0, 19.28], [0.64, -2.24, 7.69], [-9.44, -0.36, 8.06], [-6.53, -4.97, 7.89], [-9.47, -3.84, 7.98], [-7.32, -2.8, 8.71], [-7.16, -0.36, 8.88], [-10.12, -0.65, 10.25], [-9.36, -4.6, 10.43], [0.01, -3.44, 10.45], [-8.71, -2.22, 10.68], [-6.52, -1.2, 11.25], [-7.2, -4.58, 11.61], [1.47, -4.94, 12.79], [-8.53, -3.04, 13.02], [-10.74, -1.87, 13.04], [-7.84, -0.66, 13.27], [-0.74, -5.46, 13.84], [-6.35, -3.01, 14.23], [-9.24, -3.32, 15.4], [-7.68, -1.44, 15.61], [-9.85, -0.24, 15.6], [-7.85, -4.89, 15.89], [0.15, -3.89, 16.37], [0.32, -1.4, 16.71], [-8.44, -1.68, 18.18], [-7.68, -5.66, 18.21], [-9.93, -4.5, 18.35], [-7.05, -3.33, 18.57], [-10.74, -2.18, 18.89], [0.18, -5.75, 19.6], [-6.02, -8.08, 7.69], [-4.52, -6.19, 8.06], [-1.6, -10.8, 7.89], [-4.55, -9.67, 7.98], [-2.39, -8.63, 8.71], [-2.24, -6.2, 8.88], [-5.19, -6.48, 10.25], [-4.43, -10.43, 10.43], [-6.65, -9.27, 10.45], [-3.78, -8.06, 10.68], [-1.59, -7.03, 11.25], [-2.27, -10.42, 11.61], [-5.19, -10.78, 12.79], [-3.6, -8.87, 13.02], [-5.81, -7.7, 13.04], [-2.92, -6.49, 13.27], [-7.4, -11.29, 13.84], [-1.43, -8.83, 14.22], [-4.35, -9.16, 15.39], [-2.74, -7.3, 15.66], [-4.95, -6.1, 15.68], [-2.93, -10.72, 15.85], [-6.55, -9.72, 16.47], [-6.38, -7.27, 16.8], [-3.41, -7.64, 18.18], [-2.72, -11.53, 18.15], [-4.82, -10.24, 18.14], [-2.02, -9.29, 18.69], [-5.7, -8.16, 18.96], [-0.67, -0.97, 20.32], [-4.07, -1.9, 30.71], [-1.98, -11.63, 29.0], [-4.07, -1.9, 26.95], [-1.99, -11.63, 25.09], [-4.08, -1.72, 23.07], [-2.2, -11.57, 21.35], [-4.01, -5.79, 30.71], [-5.97, -3.85, 29.0], [-4.0, -5.79, 26.95], [-5.92, -3.83, 25.06], [-3.67, -5.39, 22.94], [-6.01, -3.73, 21.29], [-3.94, -9.68, 30.71], [-5.91, -7.74, 29.0], [-3.94, -9.68, 26.95], [-5.93, -7.76, 25.23], [-3.91, -9.72, 23.28], [-5.6, -7.59, 21.85], [-0.21, -1.9, 30.71], [1.88, -11.63, 29.0], [-0.21, -1.9, 26.95], [1.91, -11.61, 25.02], [-0.19, -2.06, 23.27], [1.63, -10.5, 20.87], [-0.15, -5.79, 30.71], [-2.11, -3.85, 29.0], [-0.14, -5.79, 26.95], [-2.07, -3.81, 25.13], [-0.03, -5.85, 23.19], [-2.29, -3.3, 20.71], [-0.08, -9.68, 30.71], [-2.04, -7.74, 29.0], [-0.08, -9.68, 26.95], [-2.08, -7.63, 25.02], [-0.29, -9.61, 23.2], [-1.95, -7.53, 20.92], [-7.93, -1.9, 30.71], [-5.84, -11.63, 29.0], [-7.93, -1.9, 26.95], [-5.86, -11.65, 25.04], [-8.0, -1.9, 23.14], [-5.84, -11.21, 20.47], [-7.87, -5.79, 30.71], [-9.83, -3.85, 29.0], [-7.87, -5.79, 26.95], [-9.81, -3.87, 25.09], [-7.81, -5.72, 23.26], [-9.87, -3.79, 21.2], [-7.8, -9.68, 30.71], [1.82, -7.74, 29.0], [-7.8, -9.68, 26.95], [1.82, -7.76, 25.01], [-7.75, -9.68, 23.08], [-8.95, -7.25, 20.64]], "relaxed_positions_A": [[-5.15, -2.24, 7.69], [-3.65, -0.36, 8.06], [-0.73, -4.97, 7.89], [-3.68, -3.84, 7.98], [-1.52, -2.8, 8.71], [-1.37, -0.36, 8.88], [-4.33, -0.65, 10.25], [-3.57, -4.6, 10.43], [-5.78, -3.44, 10.45], [-2.91, -2.22, 10.68], [-0.73, -1.2, 11.25], [-1.41, -4.58, 11.61], [-4.32, -4.94, 12.79], [-2.74, -3.04, 13.02], [-4.94, -1.87, 13.04], [-2.05, -0.66, 13.27], [-6.53, -5.46, 13.84], [-0.56, -3.01, 14.2], [-3.46, -3.35, 15.4], [-1.87, -1.45, 15.6], [-4.08, -0.27, 15.64], [-2.05, -4.91, 15.9], [-5.68, -3.85, 16.5], [-5.5, -1.43, 16.78], [-2.62, -1.74, 18.01], [-1.83, -5.67, 18.22], [-4.06, -4.54, 18.53], [-1.18, -3.35, 18.27], [-4.82, -2.21, 18.94], [-5.58, -5.82, 19.54], [-0.23, -8.08, 7.69], [1.28, -6.19, 8.06], [-7.39, -10.8, 7.89], [1.25, -9.67, 7.98], [-8.19, -8.63, 8.71], [-8.03, -6.2, 8.88], [0.6, -6.48, 10.25], [1.36, -10.43, 10.43], [-0.86, -9.27, 10.45], [2.01, -8.06, 10.68], [-7.39, -7.03, 11.25], [3.52, -10.42, 11.61], [0.6, -10.78, 12.79], [2.19, -8.87, 13.02], [-0.02, -7.7, 13.04], [-8.71, -6.49, 13.27], [-1.6, -11.29, 13.84], [-7.2, -8.84, 14.23], [1.46, -9.17, 15.36], [-8.51, -7.28, 15.65], [0.87, -6.11, 15.63], [2.85, -10.74, 15.85], [-0.74, -9.69, 16.46], [-0.53, -7.24, 16.78], [2.36, -7.6, 17.98], [3.1, -11.51, 18.13], [0.95, -10.32, 18.2], [-7.78, -9.34, 18.91], [0.17, -8.06, 18.91], [-4.58, 0.08, 19.26], [0.64, -2.24, 7.69], [-9.44, -0.36, 8.06], [-6.53, -4.97, 7.89], [-9.47, -3.84, 7.98], [-7.32, -2.8, 8.71], [-7.16, -0.36, 8.88], [-10.12, -0.65, 10.25], [-9.36, -4.6, 10.43], [0.01, -3.44, 10.45], [-8.71, -2.22, 10.68], [-6.52, -1.2, 11.25], [-7.2, -4.58, 11.61], [1.47, -4.94, 12.79], [-8.53, -3.04, 13.02], [-10.74, -1.87, 13.04], [-7.84, -0.66, 13.27], [-0.74, -5.46, 13.84], [-6.34, -3.01, 14.24], [-9.22, -3.33, 15.41], [-7.66, -1.43, 15.62], [-9.84, -0.23, 15.62], [-7.84, -4.89, 15.94], [0.15, -3.87, 16.4], [0.35, -1.38, 16.76], [-8.43, -1.67, 18.22], [-7.66, -5.63, 18.25], [-9.91, -4.48, 18.36], [-7.02, -3.29, 18.63], [-10.72, -2.19, 18.91], [0.18, -5.72, 19.65], [-6.02, -8.08, 7.69], [-4.52, -6.19, 8.06], [-1.6, -10.8, 7.89], [-4.55, -9.67, 7.98], [-2.39, -8.63, 8.71], [-2.24, -6.2, 8.88], [-5.19, -6.48, 10.25], [-4.43, -10.43, 10.43], [-6.65, -9.27, 10.45], [-3.78, -8.06, 10.68], [-1.59, -7.03, 11.25], [-2.27, -10.42, 11.61], [-5.19, -10.78, 12.79], [-3.6, -8.87, 13.02], [-5.81, -7.7, 13.04], [-2.92, -6.49, 13.27], [-7.4, -11.29, 13.84], [-1.43, -8.83, 14.23], [-4.33, -9.17, 15.4], [-2.73, -7.28, 15.66], [-4.93, -6.09, 15.68], [-2.92, -10.73, 15.88], [-6.57, -9.69, 16.47], [-6.36, -7.24, 16.82], [-3.39, -7.59, 18.16], [-2.72, -11.48, 18.18], [-4.8, -10.21, 18.12], [-1.99, -9.25, 18.66], [-5.66, -8.09, 18.96], [-0.64, -0.99, 20.33], [-4.04, -1.83, 30.78], [-1.95, -11.55, 29.07], [-4.04, -1.83, 27.03], [-1.97, -11.55, 25.16], [-4.02, -1.75, 23.2], [-2.12, -11.54, 21.37], [-3.98, -5.72, 30.78], [-5.94, -3.78, 29.07], [-3.98, -5.72, 27.03], [-5.92, -3.76, 25.16], [-3.85, -5.58, 23.19], [-5.86, -3.73, 21.35], [-3.91, -9.61, 30.78], [-5.88, -7.67, 29.07], [-3.91, -9.61, 27.03], [-5.89, -7.66, 25.23], [-3.88, -9.62, 23.3], [-5.75, -7.66, 21.74], [-0.18, -1.83, 30.78], [1.91, -11.55, 29.07], [-0.18, -1.83, 27.03], [1.92, -11.55, 25.08], [-0.12, -1.99, 23.32], [1.57, -10.74, 20.95], [-0.12, -5.72, 30.78], [-2.08, -3.78, 29.07], [-0.11, -5.72, 27.03], [-2.05, -3.76, 25.11], [-0.11, -5.75, 23.24], [-2.1, -3.44, 20.84], [-0.05, -9.61, 30.78], [-2.01, -7.67, 29.07], [-0.05, -9.61, 27.03], [-2.0, -7.62, 25.11], [-0.2, -9.57, 23.3], [-2.05, -7.57, 20.9], [-7.9, -1.83, 30.78], [-5.81, -11.55, 29.07], [-7.9, -1.83, 27.03], [-5.83, -11.58, 25.06], [-7.91, -1.88, 23.21], [-5.8, -11.25, 20.39], [-7.84, -5.72, 30.78], [-9.8, -3.78, 29.07], [-7.84, -5.72, 27.03], [-9.79, -3.8, 25.15], [-7.82, -5.69, 23.31], [-9.77, -3.91, 21.2], [-7.77, -9.61, 30.78], [1.85, -7.67, 29.07], [-7.77, -9.61, 27.03], [1.84, -7.67, 25.08], [-7.81, -9.67, 23.18], [-9.13, -7.43, 20.72]], "largest_force_eV_per_A": 0.106}, "notes_on_the_results": {"warnings": ["The joined cell has rearranged, moving an atom of P in WP₂ by 2.4 Å, and another search could end elsewhere.", "The crystals have begun to react or mix, and the values include that. These atoms have lost at least half of their shortest bonds to their own crystal, and are bonded to the other: 2 P of WP₂ (from P to Th)."]}, "run_times": ["structure search with the learned potential PET-MAD and D3 (174 atoms): 365 s on 16 vCPUs (AMD EPYC).", "r²SCAN+rVV10 relaxation of a slab in our DFT code, 2 runs (120 to 174 atoms): 128 to 882 s each on 16 vCPUs (AMD EPYC).", "r²SCAN+rVV10 single point of a slab in our DFT code (174 atoms): 322 s on 60 vCPUs (Intel Xeon).", "r²SCAN+rVV10 single point of a slab in our DFT code (120 atoms): 119 s on 16 vCPUs (AMD EPYC).", "r²SCAN+rVV10 relaxation of a slab in our DFT code (54 atoms): 203 s on 16 vCPUs (AMD EPYC).", "r²SCAN+rVV10 single point of a slab in our DFT code (54 atoms): 334 s on 16 vCPUs (AMD EPYC)."]}